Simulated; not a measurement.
{"formula": "BaCN2", "space_group": "R-3c", "property": "point defect", "of": {"defect": "Ba vacancy"}, "method": {"name": "r²SCAN supercell at one k-point, searched from several starting structures in PBEsol, corrected for its size, and set against HSE06's band edges", "program": "VASP 6.6.1, with our DFT code for the band edges and the permittivity, and pydefect 0.10.1 for the correction", "known_error": "This sort of defect wasn't checked systematically, but donors' levels deeper than 0.1 eV were 0.4 eV from measured ones on average, and anion vacancies' 0.6 eV, and localised holes were up to 0.8 eV too deep; formation energies were 0.5 eV off for Schottky and Frenkel pairs, nearly all in halides, and a like calculation of neutral oxygen vacancies was 0.8 eV off."}, "notes": ["N₂ is taken as no richer than at 1000 K and 1 bar, and all else is at 0 K.", "The remaining notes are on the crystal's structure and ground state.", "A real form can lie above another if it is made at high pressure or temperature. DFT can also misrank two forms, as r²SCAN puts rutile above anatase, and hcp Co above bcc.", "The gap in r²SCAN is typically 20 to 30% too narrow, by our tests."], "caution": "Some of these results are doubtful; see the notes after them.", "structure": {"cell": {"a": 14.879, "c": 7.522}, "sites": [["Ba", "18e", 0.2084, 0, 0.25], ["C", "18e", 0.783, 0, 0.25], ["N", "36f", 0.0465, 0.2392, 0.8931]], "relaxed_in": "r²SCAN", "starting_structure": "a calculated one from the Materials Project"}, "values": {"host_band_gap_eV": 3.28, "stable_charges": [0, -1, -2], "further_charges_may_be_stable": true, "transition_levels": [{"charges": "0/-1", "above_valence_band_eV": null, "below_conduction_band_eV": null}, {"charges": "-1/-2", "above_valence_band_eV": 1.55, "below_conduction_band_eV": 1.74, "kind": "hole localised at the defect"}], "formation_energy_with_fermi_level_at_valence_band_top_eV": {"0": null, "-1": 5.84, "-2": 7.38}, "formation_energy_with_fermi_level_in_mid_gap_eV": 4.1, "growth_for_these_energies": {"favours_the_defect": "most", "chemical_potentials_from_elements_at_0_K_eV": {"Ba": -1.49}, "in_equilibrium_with": ["elemental C", "N₂ gas at 1000 K and 1 bar"]}, "opposite_growth": {"chemical_potentials_from_elements_at_0_K_eV": {"Ba": -0.06}, "in_equilibrium_with": ["solid Ba₂C₃ from our own calculations", "solid Ba₂N from the Materials Project"], "adds_to_formation_energy_eV": 1.43}, "unpaired_electrons": {"-1": 1, "-2": 0}, "capture_of_a_carrier": {"charge_before": -1, "captures": "electron", "zero_phonon_line_eV": 1.74, "relaxation_energy_eV": 0.83, "mean_phonon_energy_meV": 48, "huang_rhys_factor": 17.2, "classical_barrier_to_nonradiative_capture_eV": 0.25, "emission_peak_if_radiative_eV": 0.91, "emission_width_at_300_K_eV": 0.55}}, "ground_state": {"method": "r²SCAN", "program": "our DFT code", "energy_above_hull_meV_per_atom": 53, "magnetic_order": "none"}, "notes_on_the_results": {"notes": ["By its imaginary polar vibration the perfect crystal would distort at 0 K, and these numbers are for the undistorted form.", "Charges from +2 to −2 were calculated, in a supercell of 48 atoms whose images lie 9.9 Å apart. There, at one mean-value k-point, away from Γ, VASP relaxed twelve defect structures with PBEsol, and then, with r²SCAN, the best at each charge that the defect held. A relaxation stops, often at its first step in the second functional, once it is predicted to gain under 4 meV more in the first or 8 meV in the second, and that gain is counted. One that runs out of steps may have up to 50 meV left. The size correction (after Kumagai and Oba) uses a static permittivity taken as 8.3 to 11.0 by axis. In our DFT code's perturbation theory with r²SCAN a polar vibration is imaginary, at 33i cm⁻¹, so the crystal has no static permittivity of its own, and that vibration is taken as real and very soft.", "Aligned by the mean electrostatic potential, HSE06's valence-band top lies 0.47 eV below r²SCAN's, and its conduction-band bottom 0.28 eV above r²SCAN's, whose gap is 2.53 eV with the supercell's settings. Unless it is said below, a deep level stays put while those edges move, so its depth changes by that edge's shift.", "The level (0/−1) isn't given: a further hole may well be held like the one before it, but this method can't show how deeply. At the level (−1/−2) the hole is localised on and around one N (one with 2 Ba and 1 C neighbours). Its energy is taken from the orbital that it empties, in the distorted cell with that orbital filled, since r²SCAN would spread it out, and moves with the valence-band top from r²SCAN to HSE06. It isn't known whether the defect can turn positive.", "At a charge of −2, one N atom nearby moves 1.0 Å away from the site, and then has 1 C at 1.23 Å, while one other N atom moves 0.9 Å away from the site. At a charge of −1 the defect has the localised hole. 46% of its orbital is on one N, with 44% on another N nearby. The first N's bond to C, of 1.23 Å, hardly changes, and its 2 bonds to Ba, of 2.74 Å, lengthen by 0.13 Å.", "At a charge of −1 the defect can capture an electron from the conduction-band bottom, which frees 1.74 eV. The atoms then move, by 4.8 amu^½ Å in mass-weighted distance, and give 0.83 eV to phonons, so the emission peaks at 0.91 eV. Of that relaxation, 0.35 eV is the correction for the cell's size, mostly for the ions' polarisation beyond it. The motion and its forces are only those within the cell. By the forces that set off that motion, the phonons' mean energy is 48 meV, and so the Huang–Rhys factor is 17. That makes the band 0.47 eV wide at half its height in the cold, and 0.55 eV at 300 K. The two states' parabolas cross 0.25 eV up, which is the classical barrier to capture without light. Any error in HSE06's gap passes into these energies. Stiff modes rule the phonons' mean energy, so the Huang–Rhys factor is a lower bound. In our tests in GaN, this method's emission peaks were 0.15 to 0.9 eV too low.", "At a charge of +2 and 0 at least one starting structure didn't settle, or rearranged the whole cell, and is left out. At a charge of 0 or above, the vacancy's holes can bond the anions around it in many ways. So further starting structures brought those anions together, or moved one towards the empty site. The most promising new structures, if any, were also relaxed in r²SCAN, and count where it finds them clearly lower. A still lower one isn't ruled out.", "Whether the perfect crystal traps a hole as deeply isn't known.", "These numbers aren't settled, and are only for information. With the Fermi level at the valence-band top, the formation energy came out at 5.59 eV or less at a charge of 0. A bound isn't a run's energy, but that of the next charge with a weakly bound carrier added.", "Only the nearest neighbours are listed, so longer bonds may be left out. HSE06 often makes so wide a gap too narrow, by a few tenths of an eV or, in the widest, by over 2 eV, so levels may lie further from one edge or both than is given, and one just inside the true gap may be missed. The edges' error also passes into the formation energies of charged states, and of those with a shallow or localised carrier.", "The remaining notes are on the crystal's structure and ground state.", "The crystal lies 53 meV per atom above another structure of this formula, one from our own calculations in space group I4/mcm."]}, "run_times": {"this_property": ["Our DFT code, r²SCAN single point (24 atoms, 3×3×3 k-mesh): 10 s on 4 vCPUs (Intel Xeon 6975P-C).", "Our DFT code, HSE06 single point with band energies (24 atoms, 3×3×3 k-mesh, bands at 2 k-points): 2.2 min on 16 vCPUs (AMD EPYC).", "Our DFT code, r²SCAN single point with band energies (24 atoms, 54 k-points, bands at 4 k-points): 20 s on 4 vCPUs (AMD EPYC).", "Our DFT code, r²SCAN DFPT Γ-point phonons, permittivity and Born charges with their ground state (24 atoms, 32 k-points, further k-points of its own for the field's response): 89 s on 16 vCPUs (AMD EPYC).", "pydefect, finite-size charge corrections, 17 runs: 2 to 5 s each on 4 vCPUs (AMD EPYC), summing to 49 s.", "Its runs, timed or not, include those on the perfect crystal, and any on an element, but not those behind its hull of competing phases."]}}